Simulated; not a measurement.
{"fragment": "CH3N(CH2)CH3", "formula": "C3H8N", "face": "Ru(0001)", "about": "Part of a network of reactions for the thermal atomic layer deposition of Ru on itself. The slab was cut from the crystal at rev-vdW-DF2's lattice (a = 2.711, c = 4.276 Å), and is 6.4 Å thick, with its lowest 50% of atoms held. In rev-vdW-DF2's tests of this slab with Cl, CO and an adatom, a finer k-mesh than the energies' moved an energy of adsorption by up to 0.01 eV (0.5%), a wider cell (where the site was the same) by 0.01 eV (0.6%), and more held layers by 0.07 eV (3.3%), where the percentages are of those energies' mean size.", "method": "Plane-wave PAW DFT. rev-vdW-DF2 made the structures and vibrations, from starts that learned potentials proposed, and r²SCAN+rVV10, optB88-vdW and RPBE are single points on those structures. optB88-vdW is close kin to rev-vdW-DF2, so their agreement shows little, and RPBE has no dispersion, so it binds large fragments too weakly. A star marks what is adsorbed. Each fragment is alone in its cell on a clean face, where a film that grows is crowded and rough. Energies are electronic, with no zero-point energy unless they say so. The slab is Ru64, with its lowest 32 atoms held, in a cell of 1.02 nm² by 22.5 Å, with a dipole correction. Its k-mesh is 2×2 shifted for structures and 3×3 shifted for energies, which are extrapolated from a Gaussian smearing of 0.2 eV. Each energy had a search for lower electronic states. rev-vdW-DF2's also tested for a magnet, and the other methods have spin only where it found one. Free molecules and solids were relaxed in rev-vdW-DF2 too, in cells and meshes of their own, and each method has one cutoff for them and the slab. Atoms count as bonded within 1.22 times the sum of their covalent radii plus 0.1 Å, and hollows of different stacking aren't told apart. Wavenumbers are with the slab held still, so by the reduced mass the stretch of a bond to one of its atoms is too low, by up to about half where that atom is much the lighter.", "search": "The learned potential PET-MAD relaxed 112 starts, which were made by docking it at random sites. It then tried 64 changes to the lowest. Another learned potential relaxed 144 more starts. DFT relaxed 4 of the proposed structures.", "known_errors": ["Against 9 binding energies of H, O and small molecules on Ru, Rh and Ir, derived from measurements, the mean absolute error was 0.33 eV (29% of the mean size) in rev-vdW-DF2, 0.49 (43%) in r²SCAN+rVV10, 0.33 (29%) in optB88-vdW and 0.29 (25%) in RPBE. In rev-vdW-DF2, all of them were too strong. RPBE's error is mostly that of NH₃ and two alkanes, which it binds too weakly or not at all. In rev-vdW-DF2, 7 differences between them of over 0.2 eV (0.61 on average) were 25% off, and 100% had the right sign. So rev-vdW-DF2 missed our pass mark (0.2 eV and 25%, with differences under 50% off and 85% right in sign). Trends between faces are barely tested. No measured case had a halogen, a precursor or a large ligand, or was on Mo or a compound.", "A random 75 early fragments were searched again, about three times as hard and from another seed. In rev-vdW-DF2 that found a state over 0.1 eV lower (3% of a mean formation energy) in 6 of them, by at most 0.8 eV. The larger ones among them had had about 50 to 65 starts on PET-MAD, where later ones have 112."], "formation_energy_eV": {"reaction": "3 CH4(g) + NH3(g) → CH3N(CH2)CH3* + 3.5 H2(g)", "rev-vdW-DF2": 1.54, "r²SCAN+rVV10": 1.66, "optB88-vdW": 1.58, "RPBE": 3.41, "range": "1.87 eV, 91% of their mean size (0.12 eV without RPBE)", "signs": "agree"}, "in_rev-vdW-DF2": {"bonded": "C to 2 Ru; N to 1 Ru", "bonds_to_the_slab_Å": {"C1–Ru(s)": [2.18, 2.41], "N4–Ru(s)": [2.19]}, "own_bonds_Å": {"C1–H3": 1.14, "C1–N4": 1.49, "N4–C5": 1.48, "N4–C9": 1.48}, "bader_charge_e": -0.18, "bader_charges_e": {"C1": 0.01, "N4": -0.94, "C5": 0.29, "C9": 0.29}, "work_function_eV": {"clean": 5.3, "with_it": 4.19}, "d_band_centre_of_the_bonded_atoms_when_clean_eV": -1.46, "largest_move_of_a_slab_atom_Å": 0.09, "wavenumbers_cm-1": "83 113 149 218 227 288 305 367 419 462 501 540 794 942 982 1040 1072 1120 1165 1197 1215 1365 1368 1393 1404 1418 1424 1436 2504 2850 2882 2896 2918 2949 3018 3023", "poses_and_their_eV_above_it_on_the_structures_mesh": [["C to 2 Ru; N to 1 Ru", 0.0], ["C to 2 Ru; H to 1 Ru; N to 1 Ru", 0.0], ["C to 2 Ru; H to 1 Ru; N to 1 Ru", 0.02]], "structure_Å": "C1 0.00 0.00 1.86; H2 -0.56 0.57 2.63; H3 1.06 0.40 2.00; N4 0.04 -1.46 2.17; C5 -1.18 -1.89 2.87; H6 -1.20 -2.99 2.94; H7 -2.08 -1.55 2.31; H8 -1.22 -1.45 3.88; C9 1.21 -1.85 2.98; H10 2.14 -1.52 2.48; H11 1.23 -2.95 3.07; H12 1.15 -1.39 3.98; Ru(s) -1.15 0.42 0.06; Ru(s) 1.48 0.45 0.02; Ru(s) 0.13 -1.95 0.03"}, "run_times": ["a search for a fragment's poses with the learned potential PET-MAD (76 atoms): 328 s on 16 vCPUs (AMD EPYC).", "relaxations with a learned potential, and not DFT (76 atoms): 23 s on one shared H100.", "rev-vdW-DF2 relaxation of a slab, 5 runs (64 to 76 atoms): 29 to 308 s each on 16 vCPUs (AMD EPYC, Intel Xeon).", "rev-vdW-DF2 single point on a slab, with a search for lower electronic states, 3 runs (64 to 76 atoms): 16 to 310 s each on 16 vCPUs (AMD EPYC).", "r²SCAN+rVV10 single point on a slab, with a search for lower electronic states, 2 runs (64 to 76 atoms): 130 to 639 s each on 16 vCPUs (AMD EPYC, Intel Xeon).", "optB88-vdW single point on a slab, with a search for lower electronic states, 2 runs (64 to 76 atoms): 32 to 160 s each on 16 vCPUs (AMD EPYC, Intel Xeon).", "RPBE single point on a slab, with a search for lower electronic states, 2 runs (64 to 76 atoms): 24 to 81 s each on 16 vCPUs (AMD EPYC, Intel Xeon).", "rev-vdW-DF2 force constants of an adsorbate by finite differences in the DFT code, 2 runs (76 atoms): 809 to 1,197 s each on 16 vCPUs (Intel Xeon)."]}